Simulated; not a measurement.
{"material": "A free film of polar orthorhombic (Pca2₁) ZrO2 with (100) faces, 2 layers of cations thick, with its lattice free, bare", "series": ["A free film of polar orthorhombic (Pca2₁) ZrO2 with (100) faces, 2 layers of cations thick, bare. What changes is the strain.", "A free film of polar orthorhombic (Pca2₁) ZrO2 with (100) faces, with its lattice free, bare. What changes is the thickness.", "A free film of a compound in the phase polar orthorhombic (Pca2₁) with (100) faces, 2 layers of cations thick, with its lattice free, bare. What changes is the compound.", "A free film of ZrO2 with faces that come from the fluorite cube's {100}, 2 layers of cations thick, with its lattice free, bare. What changes is the phase and its face."], "method": "Plane-wave PAW DFT in VASP 6.6.1, with static nuclei and a 600 eV cutoff, on a neutral periodic film of Zr4O8 with 14 Å of vacuum and a dipole correction. It was cut from the crystal's r²SCAN+rVV10 structure (indexed on a cell of 5.273, 5.062 and 5.085 Å at 90.0°, 90.0° and 90.0°), with a face of 5.062 × 5.085 Å at 90.0°. Energies are on a 2×2 k-mesh that is shifted off Γ. Levels are on a 2×2 one with Γ, which can miss a band's edge, and so are HSE06's energies, as differences from r²SCAN+rVV10's. One-shot HSE06 is HSE06's energy and levels on r²SCAN+rVV10's orbitals, without self-consistency. There is no vibrational energy, substrate or electrode. It began as the film that was found at that lattice with the help of the learned potential PET-MAD, whose search is in its own record, and r²SCAN+rVV10 then relaxed its atoms and its face's cell, with steps from PET-MAD. Areas are those before that, and its bonds are compared with the crystal's with that strain undone. Every atom was free, with no symmetry. The other functionals' values are single points on that structure and on its crystal's. By our own marks, a film keeps its phase if at most a twentieth of its middle layers' bonds break, as few are new, and as vectors they lie within 0.35 Å of the crystal's on average. A bond that moves by over 1.2 Å counts as broken.", "known_errors": ["r²SCAN+rVV10's bare surface energies, as means over Wulff shapes, against 17 measured on oxides, nearly all by calorimetry on powders: 28% off on average (our mark is 25%), and 7 are too large in size; the changes between them are 79% off (mark 50%), and 37 of 49 go the right way. This missed our marks. The measurements disagree too: monoclinic ZrO2 has 3.45 J/m² by its heat of solution (Radha et al., 2009), and 1.93 by that of adsorbing water (Drazin and Castro, 2015).", "r²SCAN+rVV10's shifts of the outer atoms, against 18 from diffraction on TiO2, Al2O3, MgO and ZnO: 64% off on average (our mark is 40%), and 12 are too large in size; 16 of 18 have the right sign. This missed our marks.", "The crystals' ionisation energies in HSE06, one-shot or self-consistent, against 9 from photoemission on oxides and GaN: 7% off on average (our mark is 10%), and 3 are too large in size; the changes between them are 71% off (mark 50%), and 24 of 27 go the right way. This missed our marks.", "A search with twice the effort, from another seed, found a lower form, by over 0.02 J/m², in 0 of 40 bare films that keep their phase. The largest gain was 0.00 J/m², or 0% of their mean surface energy.", "The records give the forms so found, but a film with no such start may have missed as much.", "In PBEsol, Quantum ESPRESSO's energies for each area differ from VASP's by 1.1% on average, in 82 of our bare films.", "On average over the 319 of our bare ZrO2 films that had both, one-shot HSE06 differs from self-consistent HSE06 by 0.2% in the energy for each area, +0.05 eV (+0.6%) in the ionisation energy and +0.12 eV (+2.4%) in the gap."], "doubts": ["Some of these results are doubtful; see the notes after them."], "thickness_at_the_crystal's_density_nm": 0.53, "r²SCAN+rVV10_phase": "Of the 14 bonds that its middle has as cut, it has broken 0, and it has made 0 new. As vectors they lie 0.55 Å from the crystal's. The coordination there is 4.9. So it has left its phase, as it was cut.", "energies": {"about": "The film's energy over that of its crystal, for the area of its two faces, so it's their mean.", "excess_energy_J_per_m2": {"r²SCAN+rVV10": 1.019, "r²SCAN": 0.789, "PBEsol": 0.731, "LDA": 0.984, "one-shot HSE06": 0.632, "HSE06": 0.635, "spread_as_percent_of_the_main_value": 38}, "the_compound's_usual_phase": "monoclinic (P2₁/c)", "the_film's_energy_over_that_phase's_crystal_meV_per_cation": {"r²SCAN+rVV10": 853.4, "r²SCAN": 683.7, "PBEsol": 639.3, "LDA": 830.3, "one-shot HSE06": 569.6, "HSE06": 572.4}, "its_own_crystal's_part_of_that_meV_per_cation": {"r²SCAN+rVV10": 34.8, "r²SCAN": 50.0, "PBEsol": 52.3, "LDA": 40.1, "one-shot HSE06": 62.4, "HSE06": 62.7}}, "r²SCAN+rVV10_stress": {"principal_strains_percent": [9.86, -8.31], "energy_gained_by_freeing_the_lattice_meV_per_cation": 434.8}, "levels_eV": {"the_top's_vacuum_over_the_bottom's": {"r²SCAN+rVV10": 0.0, "r²SCAN": 0.0, "PBEsol": 0.0, "LDA": 0.0, "HSE06": 0.0}, "about_the_edges": "Against the vacuum beside each face. The film's own edges are its last filled and first empty levels, wherever in the film they lie.", "the_film's_own_edges": {"r²SCAN+rVV10": {"top": {"ionisation_energy": 8.59, "electron_affinity": 3.51}, "bottom": {"ionisation_energy": 8.59, "electron_affinity": 3.51}, "gap": 5.08}, "one-shot HSE06": {"top": {"ionisation_energy": 9.37, "electron_affinity": 3.03}, "bottom": {"ionisation_energy": 9.37, "electron_affinity": 3.03}, "gap": 6.34}, "HSE06": {"top": {"ionisation_energy": 9.37, "electron_affinity": 3.15}, "bottom": {"ionisation_energy": 9.37, "electron_affinity": 3.15}, "gap": 6.22}}}, "r²SCAN+rVV10_structure": {"about": "Coordinations are Hoppe's effective ones, with their weighted bond lengths. An anion's charge is Bader's, with its hydrogens'. A face's anions are those down to 1.2 Å under its outer layer of cations.", "space_group_within_0.05_A": "Pmmn", "its_cut_leaves_two_like_faces": true, "the_crystal": {"coordination": 6.8, "bond_A": 2.148, "bader_charge_e": 2.68, "anions": ["4 O on 3 cations at 2.12 Å, -1.33 e", "4 O on 4 cations at 2.19 Å, -1.35 e"]}, "layers_of_cations_from_the_top": {"coordination": [4.9, 4.9], "bond_A": [2.057, 2.057], "bader_charge_e": [2.61, 2.61]}, "spacings_between_them_A": [2.413], "their_changes_from_the_crystal's_percent": [-8.5], "each_face's_anions_and_any_foreign_ones_inside": {"top": ["2 O on 2 cations at 1.96 Å, -1.22 e", "2 O on 4 cations at 2.23 Å, -1.38 e"], "bottom": ["2 O on 2 cations at 1.96 Å, -1.23 e", "2 O on 4 cations at 2.23 Å, -1.38 e"]}, "cell_A": [[5.113, 0.46, 0.0], [0.462, 5.113, 0.0], [0.0, 0.0, 18.6]], "fractional_positions": {"O": "0.9775 0.5223 0.6223; 0.4775 0.0223 0.6223; 0.4774 0.5222 0.5258; 0.9774 0.0222 0.5258; 0.9774 0.5222 0.4742; 0.4774 0.0222 0.4741; 0.4773 0.5221 0.3777; 0.9773 0.0221 0.3777", "Zr": "0.2274 0.2723 0.5649; 0.7274 0.7722 0.5649; 0.2274 0.7722 0.4351; 0.7274 0.2722 0.4351"}}, "notes_on_the_results": {"doubts": ["This film has left the phase that it was cut from, so its values are those of what it became, and its energy for each area isn't that phase's surface energy. ", "It had left that phase before its lattice was freed."]}, "run_times": ["a crystal's r²SCAN+rVV10 relaxation in VASP, with steps from PET-MAD, 10 runs (12 to 24 atoms): 274 to 1,537 s each on 16 vCPUs (AMD EPYC, Intel Xeon).", "a search of the faces with the learned potential PET-MAD, 2 runs (12 atoms): 55 to 146 s each on 16 vCPUs (Intel Xeon).", "a film's r²SCAN+rVV10 relaxation in VASP, with steps from PET-MAD, 5 runs (12 atoms): 137 to 729 s each on 8 vCPUs (AMD EPYC, Intel Xeon).", "relaxations with the learned potential PET-MAD, 2 runs (12 atoms): 23 to 29 s each on 8 vCPUs (AMD EPYC, Intel Xeon).", "a film's single points in VASP, in r²SCAN+rVV10, r²SCAN, PBEsol and the LDA, with Bader's charges by critic2 (12 atoms): 194 s on 8 vCPUs (Intel Xeon).", "a film's one-shot HSE06 single point in VASP, after one in r²SCAN+rVV10 (12 atoms): 98 s on 16 vCPUs (Intel Xeon).", "a film's HSE06 single point in VASP, after one in r²SCAN+rVV10 (12 atoms): 256 s on 16 vCPUs (AMD EPYC).", "a crystal's single points in VASP, in r²SCAN+rVV10, r²SCAN, PBEsol and the LDA, with Bader's charges by critic2 (12 atoms): 202 s on 8 vCPUs (AMD EPYC).", "a crystal's one-shot HSE06 single point in VASP, after one in r²SCAN+rVV10, 3 runs (12 atoms): 118 to 197 s each on 8 vCPUs (AMD EPYC).", "a crystal's HSE06 single point in VASP, after one in r²SCAN+rVV10 (12 atoms): 620 s on 16 vCPUs (AMD EPYC).", "a crystal's single points in VASP, in r²SCAN+rVV10, r²SCAN, PBEsol and the LDA, with Bader's charges by critic2, 2 runs (12 atoms): 179 to 240 s each on 16 vCPUs (AMD EPYC).", "a crystal's HSE06 single point in VASP, after one in r²SCAN+rVV10, 2 runs (12 atoms): 1,148 to 1,197 s each on 32 vCPUs (AMD EPYC).", "a crystal's r²SCAN+rVV10 relaxation in VASP, with steps from PET-MAD, 2 runs (12 atoms): 330 to 446 s each on 8 vCPUs (Intel Xeon)."]}